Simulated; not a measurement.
{"formula": "Cu2CdSiTe2Se2", "space_group": "Fmm2", "property": "lattice thermal conductivity", "of": {"temperature_K": 300}, "method": {"name": "the phonons' Boltzmann equation with three-phonon, four-phonon and isotope scattering, and wave-like tunnelling between branches, on forces from r²SCAN+rVV10", "program": "The DFT code, phono3py 4.13 and FourPhonon 1.3, with our own scripts for the force constants", "known_error": "In our test of r²SCAN near 300 K on 44 crystals that are bonded in three dimensions, it lay typically 13% above single crystals' measured values and 50% above polycrystals', and one in ten was off by a factor of 2."}, "notes": ["Te and Se are ordered here on sites with like surroundings, over which a real sample may mix them at random. The conductivity is the ordered model's. Scattering by disorder is left out, so the disordered alloy's may be several times lower, above all where it mixes unlike masses.", "The conductivity is a mean over directions, for the perfect lattice as it is at 0 K, whether or not that survives to this temperature.", "The force constants were fitted to the forces in 178 randomly displaced supercells, with Born charges found by perturbation theory with r²SCAN.", "The strongest bonds set the cubic forces' share, which says little of a loosely held atom.", "The carriers' medians are weighted by the heat that each mode carries, and that of the free path needn't be the product of the other two. These medians follow whichever modes still carry the heat, so more scattering can raise them.", "Branches are counted from the lowest at each wavevector.", "The phonons' mesh has 1,260 wavevectors, and a listed mode's share of the heat is that of all its equivalent wavevectors together. The modes nearest Γ also stand for the longer waves that the mesh misses, so their shares, and those of the lowest frequencies, depend on the mesh. The four-phonon rates are sampled at random, so the lifetime and share of a mode that is scattered mostly that way can be far off.", "Tunnelling between branches is in the conductivity, and is left out of the shares of the heat and of the medians.", "The grains' walls are taken to scatter every phonon. The values by axis within one grain have the bulk crystal's tunnelling.", "Wavevectors q are in the reciprocal axes of the conventional cell.", "The values leave out spin–orbit coupling.", "The remaining notes are on the crystal's structure and ground state.", "r²SCAN+rVV10 puts Cu's and Ag's filled d levels too high, so such a compound's gap is typically 0.6 to 1.1 eV too narrow, and can close."], "values": {"conductivity_W_per_m_K": 3.2, "conductivity_by_axis_W_per_m_K": {"a": 3.5, "b": 3.4, "c": 2.8}, "isotopically_pure_conductivity_W_per_m_K": 3.3, "conductivity_in_100_nm_grains_W_per_m_K": 1.7, "conductivity_by_axis_within_one_100_nm_grain_W_per_m_K": {"a": 2.0, "b": 1.8, "c": 1.3}, "frequency_below_which_heat_is_carried_in_100_nm_grains_cm-1": {"50%": 37, "90%": 91}, "percent_of_heat_by_the_lowest_three_branches_in_100_nm_grains": 65, "lattice_thermal_diffusivity_mm2_per_s": 2.0, "isochoric_heat_capacity_MJ_per_m3_K": 1.58, "heat_carriers": {"median_free_path_nm": 99, "median_speed_km_per_s": 1.9, "median_lifetime_ps": 43, "percent_of_heat_capacity_that_carries_half_the_heat": 0.41}, "frequency_below_which_heat_is_carried_cm-1": {"50%": 27, "90%": 66}, "percent_of_heat_by_frequency_cm-1": {"0 to 20": 29, "20 to 30": 30, "30 to 40": 16, "40 to 50": 8, "50 to 60": 6, "60 to 70": 3, "70 to 80": 3, "80 to 90": 1, "90 to 100": 1, "over 100": 4}, "percent_of_heat_by_branch": {"1": 30, "2": 31, "3": 20, "4": 2, "5": 5, "6": 4, "7 to 24": 8}, "modes_that_carry_the_most_heat": [{"branch": 3, "at": "q = (0, 0, 1/5)", "equivalent_wavevectors": 2, "frequency_cm-1": 22, "speed_km_per_s": 3.6, "lifetime_ps": 130, "percent_of_heat": 3.6}, {"branch": 3, "at": "q = (0, 1/7, 0)", "equivalent_wavevectors": 2, "frequency_cm-1": 24, "speed_km_per_s": 4.1, "lifetime_ps": 95, "percent_of_heat": 3.3}, {"branch": 2, "at": "q = (0, 1/7, 0)", "equivalent_wavevectors": 2, "frequency_cm-1": 15, "speed_km_per_s": 2.5, "lifetime_ps": 210, "percent_of_heat": 2.7}, {"branch": 3, "at": "q = (1/9, 1/7, 0)", "equivalent_wavevectors": 4, "frequency_cm-1": 28, "speed_km_per_s": 3.7, "lifetime_ps": 58, "percent_of_heat": 2.7}, {"branch": 2, "at": "q = (0, 0, 1/5)", "equivalent_wavevectors": 2, "frequency_cm-1": 14, "speed_km_per_s": 2.2, "lifetime_ps": 220, "percent_of_heat": 2.4}, {"branch": 2, "at": "q = (1/9, 1/7, 1/5)", "equivalent_wavevectors": 8, "frequency_cm-1": 22, "speed_km_per_s": 2.3, "lifetime_ps": 72, "percent_of_heat": 2.3}, {"branch": 2, "at": "q = (1/9, 0, 0)", "equivalent_wavevectors": 2, "frequency_cm-1": 11, "speed_km_per_s": 2.5, "lifetime_ps": 250, "percent_of_heat": 2.3}, {"branch": 3, "at": "q = (1/9, 0, 0)", "equivalent_wavevectors": 2, "frequency_cm-1": 18, "speed_km_per_s": 4.1, "lifetime_ps": 89, "percent_of_heat": 2.2}], "heat_capacity_weighted_anharmonic_linewidth_percent_of_frequency": 2.8, "cubic_forces_at_classical_thermal_displacements_percent_of_harmonic": 21, "four_phonon_percent_of_heat_carrying_phonons_scattering": 16, "tunnelling_percent_of_conductivity": 3}, "structure": {"cell": {"a": 8.347, "b": 8.419, "c": 11.27}, "sites": [["Cu", "8b", 0.25, 0.25, 0], ["Cd", "4a", 0, 0, 0.2271], ["Si", "4a", 0, 0, 0.7296], ["Te", "8c", 0, 0.2308, 0.8715], ["Se", "8d", 0.2215, 0, 0.6047]], "relaxed_in": "r²SCAN+rVV10", "starting_structure": "a calculated one from the Open Quantum Materials Database"}, "ground_state": {"method": "r²SCAN+rVV10", "program": "dft", "energy_above_hull_meV_per_atom": 32, "magnetic_order": "none"}, "notes_on_the_results": {"notes": ["The conductivity would be 20% higher without four-phonon scattering, and 1% lower in the relaxation-time approximation.", "Our own correction for the longest sound waves, which phono3py's mesh samples poorly, gives 16% of the conductivity.", "Tunnelling isn't calculated again for the mean values without four-phonon scattering, with one isotope of each element and in grains, but is held at 0.10 W/(m K).", "By the fitted force constants, the lowest optical mode at Γ is 40 cm⁻¹, moving the atoms mostly along a, with 42% of its kinetic energy on Cd, 20% on Te, 19% on Se and 18% on Cu; and the lowest mode of the waves that double the cell, at the zone-boundary point q = (0, 1, 0), is 33 cm⁻¹, with 44% of its kinetic energy on Cu, 43% on Te and 13% on Se. Under 40 cm⁻¹ the fit can be off by tens of cm⁻¹, and can hide a weak instability.", "A separate calculation of its harmonic spectrum, by frozen waves, found no imaginary mode at its own wavevectors."]}, "run_times": {"this_property": ["Drawing of randomly displaced supercells: 2 s on 4 vCPUs (AMD EPYC).", "r²SCAN+rVV10 single point, 144 runs: from 9 s (32 atoms, 2×2×2 k-mesh) to 37 s (40 atoms, 16 k-points) on 16 vCPUs (AMD EPYC), summing to 37 min.", "r²SCAN+rVV10 single point, 38 runs (24 atoms): from 27 s (9 k-points) to 34 s (12 k-points) on 4 vCPUs (AMD EPYC), summing to 20 min.", "r²SCAN DFPT permittivity and Born charges with their ground state (8 atoms, 200 k-points, further k-points of its own for the field's response): 70 s on 16 vCPUs (AMD EPYC).", "phono3py and FourPhonon, phonon Boltzmann transport with three-phonon scattering and randomly sampled four-phonon processes, after a fit of force constants to given forces (8 atoms, 1,260 three-phonon q-points): 3.2 min on 16 vCPUs (Intel Xeon).", "Together these used 12 vCPU-hours."]}}